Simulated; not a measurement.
{"formula": "BaAsS2", "space_group": "P2_1/c", "property": "electric field gradients and quadrupole couplings", "method": {"name": "r²SCAN+rVV10", "program": "dft", "known_error": "In our tests on 74 crystals, 83 quadrupole couplings of various elements lay typically 10% from the measured ones, and within 25% four times in five, though small ones can be far off."}, "notes": ["The gradients are for atoms at rest. Vzz is the tensor's principal value of largest size. A coupling is the size of eQVzz/h, for the isotope's tabulated quadrupole moment Q (Stone, IAEA, INDC(NDS)-0833, 2021). A site's number counts its element's sites in the structure's order.", "The remaining notes are on the crystal's structure and ground state.", "The gap in r²SCAN+rVV10 is typically 20 to 30% too narrow, by our tests."], "structure": {"cell": {"a": 5.675, "b": 8.088, "c": 9.677, "beta": 95.41}, "sites": [["Ba", "4e", 0.1176, 0.0357, 0.2684], ["As", "4e", 0.4768, 0.1534, 0.9713], ["S", "4e", 0.135, 0.724, 0.5059], ["S", "4e", 0.3893, 0.1255, 0.742]], "relaxed_in": "r²SCAN+rVV10", "starting_structure": "a calculated one from the Alexandria database"}, "values": {"sites": {"Ba": {"Vzz_1e21_V_per_m2": 6.99, "asymmetry": 0.68, "isotope": "137Ba", "quadrupole_coupling_size_MHz": 39.9, "highest_NQR_line_MHz": 21.4}, "As": {"Vzz_1e21_V_per_m2": -16.3, "asymmetry": 0.61, "Vzz_axis": "at 72° to its shortest bond (to S)", "isotope": "75As", "quadrupole_coupling_size_MHz": 123, "highest_NQR_line_MHz": 65.2}, "S1": {"Vzz_1e21_V_per_m2": 17.1, "asymmetry": 0.06, "isotope": "33S", "quadrupole_coupling_size_MHz": 28.7, "highest_NQR_line_MHz": 14.4}, "S2": {"Vzz_1e21_V_per_m2": 17.0, "asymmetry": 0.04, "isotope": "33S", "quadrupole_coupling_size_MHz": 28.5, "highest_NQR_line_MHz": 14.3}}}, "ground_state": {"method": "r²SCAN+rVV10", "program": "dft", "energy_above_hull_meV_per_atom": 27, "magnetic_order": "none"}, "notes_on_the_results": {"notes": ["By Löwdin's projections, As's p orbital along the axis of Vzz holds 1.18 electrons, and the two across it 0.87 each on average. These counts move charge from anions to cations, so they compare only between sites with like neighbours, and to about 0.03 electron. In our tests such counts followed large changes of a gradient, but not always those of about 10%."]}, "run_times": {"this_property": ["r²SCAN+rVV10 single point with electric field gradients (16 atoms, 90 k-points): 11 s on 16 vCPUs (AMD EPYC).", "r²SCAN+rVV10 single point (16 atoms, 90 k-points): 13 s on 16 vCPUs (AMD EPYC).", "Together these used 6.4 vCPU-minutes."]}}